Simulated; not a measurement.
{"formula": "TlFeO3", "space_group": "Pnma", "property": "effective masses", "method": {"name": "r²SCAN+U without spin–orbit coupling or phonons, as the bare bands' conductivity masses, averaged over each edge's carriers at 300 K", "program": "The DFT code and BoltzTraP2 26.3.1", "known_error": "We have no test on magnets, whose masses depend strongly on the functional and the U."}, "notes": ["A carrier's mass is the harmonic mean over directions.", "The distance to the next band is the least at one k-point, among the states within 0.1 eV of the edge.", "The moments are held in their order, which a real crystal may have lost at 300 K. Another order, even of nearly the same energy, can halve or double a heavy mass.", "These masses can depend strongly on the U, and with the same U two codes differed by a quarter in one of our tests. Real carriers in such a crystal may hop as small polarons, which are left out.", "Coordinates of k are in the reciprocal axes of the conventional cell.", "The remaining notes are on the crystal's structure and ground state.", "In our tests on oxides, the gap in r²SCAN with a U missed measured ones by 0.5 eV on average, and was about as often too wide as too narrow.", "r²SCAN+U can choose the wrong magnetic order, or give one to a crystal that really has none."], "caution": "Some of these results are doubtful; see the notes after them.", "structure": {"cell": {"a": 5.479, "b": 7.826, "c": 5.338}, "sites": [["Tl", "4c", 0.0504, 0.25, 0.4832], ["Fe", "4a", 0, 0, 0], ["O", "4c", 0.4467, 0.25, 0.6125], ["O", "8d", 0.1986, 0.5608, 0.6955]], "relaxed_in": "r²SCAN+U (U = 2.5 eV on Fe)", "starting_structure": "a measured one from the Crystallography Open Database"}, "values": {"electron_mass_mₑ": 0.28, "electron_masses_by_direction_mₑ": {"along c": 0.27, "along a": 0.28, "along b": 0.29}, "electron_density_of_states_mass_mₑ": 0.27, "effective_density_of_conduction_states_at_300_K_per_cm3": 3.5e+18, "conduction_bottom_at": "Γ", "distance_to_the_next_conduction_band_of_its_spin_eV": 1.6, "hole_mass_mₑ": 1.2, "hole_masses_by_direction_mₑ": {"along a": 0.64, "along c": 1.1, "along b": 17}, "hole_density_of_states_mass_mₑ": 1.9, "effective_density_of_valence_states_at_300_K_per_cm3": 6.3e+19, "valence_top_at": "zone-boundary point k = (0, 0.5, 0.5)", "distance_to_the_next_valence_band_of_its_spin_eV": 0.0}, "ground_state": {"method": "r²SCAN+U", "program": "dft", "energy_above_hull_meV_per_atom": 30, "magnetic_order": "antiferromagnetic"}, "notes_on_the_results": {"notes": ["The gap of these bands, 0.73 eV, is well under HSE06's, 1.50, but HSE06 can overstate the gaps of such compounds, so either may be the nearer."]}, "run_times": {"this_property": ["r²SCAN+U single point with band energies, 6 runs (20 atoms, 180 k-points, spin-polarised): from 22 s (bands at 46 k-points) to 45 s (bands at 255 k-points) on 16 vCPUs (AMD EPYC), summing to 3.7 min.", "BoltzTraP2, band interpolation and Boltzmann transport (20 atoms, 10 bands, 635 irreducible k-points): 31 s on 4 vCPUs (Intel Xeon).", "Together these used 62 vCPU-minutes."]}}